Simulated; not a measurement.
{"formula": "Ca2AgAu4Zn3", "space_group": "P-4m2", "property": "relaxed structure and formation energy", "method": {"name": "r²SCAN", "program": "dft", "known_error": "On alloys and other crystals with few anions or none in our tests, it missed measured formation enthalpies by 0.05 eV per atom and volumes by 1.5% on average. Its competing phases and elements may have used any of our builds. Put on one zero, their energies agreed within 0.13 meV per atom in nine of ten, but about one magnetic run in fifty ended in another state."}, "notes": ["A learned potential took the relaxation's first steps, and DFT finished it. No distortion of lower symmetry was looked for, except any that an order of spins or orbitals brings, so the crystal may be unstable against one.", "The values with spin–orbit coupling rest on a further run, with no atom moved. All the others leave it out.", "The hull is built from a list of measured and predicted phases of these elements, in the same method. Most of those were relaxed by a learned potential and then loosely by DFT, which in a few left the potential's cell as it was.", "In our tests the cohesive energies of 22 transition metals missed by 0.4 eV per atom on average, and a compound carries its elements' errors in proportion.", "The states at the Fermi level are averaged over about 0.1 eV.", "A label such as Au1 counts that element's sites, in the structure's order.", "The formation energy is relative to fcc Ca, fcc Ag, fcc Au and hcp Zn.", "Our list of phases has no other structure of this formula, so none was compared."], "caution": "Some of these results are doubtful; see the notes after them.", "values": {"formation_energy_eV_per_atom": -0.477, "energy_above_hull_meV_per_atom": 52, "cohesive_energy_eV_per_atom": 2.99, "band_gap_eV": 0.0, "states_at_fermi_level_per_eV_per_atom": 0.34, "unenhanced_sommerfeld_coefficient_mJ_per_K2_per_mol_of_atoms": 0.81, "density_g_per_cm3": 9.61, "volume_Å3_per_atom": 20.26, "magnetic_order": "none", "formation_energy_with_spin_orbit_eV_per_atom": -0.485, "band_gap_with_spin_orbit_eV": 0.0, "states_at_fermi_level_with_spin_orbit_per_eV_per_atom": 0.36, "dimensions_of_bonding": 3, "is_polar": false, "nearest_neighbours_Å": {"Au–Zn": 2.5, "Ag–Au": 2.74, "Ca–Au": 3.17}, "neighbours": {"Ca": "8 Au (4 at 3.17 and 4 at 3.56 Å), 6 Zn (4 at 3.24 and 2 at 3.60 Å) and 2 Ag at 3.60 Å", "Ag": "4 Au at 2.74 Å, 4 Zn at 2.95 Å and 4 Ca at 3.60 Å [distorted cuboctahedron]", "Au1 and Au2": "4 Zn at 2.60 Å, 4 Au at 2.95 Å and 4 Ca at 3.56 Å [distorted cuboctahedron]", "Au3": "3 Zn (1 at 2.50 and 2 at 2.74 Å), 2 Ag at 2.74 Å and 4 Ca at 3.17 Å", "Zn1": "4 Au at 2.74 Å, 4 Ag at 2.95 Å and 4 Ca at 3.60 Å [distorted cuboctahedron]", "Zn2": "5 Au (1 at 2.50 and 4 at 2.60 Å) and 4 Ca at 3.24 Å"}, "lowest_mixture_of_other_formulas": [{"formula": "CaAu2Zn2", "space_group": "I4/mmm", "share_of_atoms": 0.5, "formation_energy_eV_per_atom": -0.547, "structure_is_from": "OQMD"}, {"formula": "CaAu2Zn", "space_group": "Pnma", "share_of_atoms": 0.4, "formation_energy_eV_per_atom": -0.64, "structure_is_from": "OQMD"}, {"formula": "Ag", "share_of_atoms": 0.1}], "energy_above_that_mixture_meV_per_atom": 52}, "structure": {"cell": {"a": 4.174, "c": 11.625}, "sites": [["Ca", "2g", 0, 0.5, 0.2523], ["Ag", "1a", 0, 0, 0], ["Au", "1c", 0.5, 0.5, 0.5], ["Au", "1d", 0, 0, 0.5], ["Au", "2g", 0, 0.5, 0.8477], ["Zn", "1b", 0.5, 0.5, 0], ["Zn", "2g", 0, 0.5, 0.6327]], "relaxed_in": "r²SCAN", "before_relaxation": {"source": "a calculated one from the Alexandria database", "space_group": "P-4m2", "cell": {"a": 4.348, "c": 11.219}, "sites": [["Ca", "2g", 0, 0.5, 0.2558], ["Ag", "1a", 0, 0, 0], ["Au", "1c", 0.5, 0.5, 0.5], ["Au", "1d", 0, 0, 0.5], ["Au", "2g", 0, 0.5, 0.8506], ["Zn", "1b", 0.5, 0.5, 0], ["Zn", "2g", 0, 0.5, 0.6279]]}}, "notes_on_the_results": {"notes": ["In a separate calculation of its elastic constants at 0 K, a strain lowered the structure's energy, so it came out mechanically unstable. These values are for it undistorted.", "No lower state came from starting with parallel spins."]}, "run_times": {"relaxation_and_ground_state": ["The learned potential PET-MAD, first guess at the structure, which DFT may not use (10 atoms): 13 s on 4 vCPUs (AMD EPYC).", "r²SCAN single point, 5 runs (10 atoms): from 12 s (144 k-points, light settings) to 28 s (144 k-points, spin-polarised, light settings) on 4 vCPUs, summing to 1.7 min.", "r²SCAN relaxation, 2 runs (10 atoms): 11 s (196 k-points, 6 steps) and 15 s (432 k-points, 5 steps) on 16 vCPUs.", "r²SCAN single point with band energies (10 atoms, 256 k-points, bands at 121 k-points): 15 s on 16 vCPUs (AMD EPYC).", "r²SCAN single point with density of states (10 atoms, 147 k-points, 1,176-point k-mesh for the density of states): 15 s on 16 vCPUs (AMD EPYC).", "r²SCAN+SOC single point with density of states (10 atoms, 147 k-points, 1,176-point k-mesh for the density of states): 44 s on 16 vCPUs (AMD EPYC).", "Together these used 34 vCPU-minutes."]}}